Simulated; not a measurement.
{"formula": "La3Ag4Si4", "space_group": "Immm", "property": "relaxed structure and formation energy", "method": {"name": "r²SCAN", "program": "dft", "known_error": "On alloys and other crystals with few anions or none in our tests, it missed measured formation enthalpies by 0.05 eV per atom and volumes by 1.5% on average. Its competing phases and elements may have used any of our builds. Put on one zero, their energies agreed within 0.13 meV per atom in nine of ten, but about one magnetic run in fifty ended in another state."}, "notes": ["A learned potential took the relaxation's first steps, and DFT finished it. No distortion of lower symmetry was looked for, except any that an order of spins or orbitals brings, so the crystal may be unstable against one.", "The hull is built from a list of measured and predicted phases of these elements, in the same method. Most of those were relaxed by a learned potential and then loosely by DFT, which in a few left the potential's cell as it was.", "In our tests the cohesive energies of 22 transition metals missed by 0.4 eV per atom on average, and a compound carries its elements' errors in proportion.", "The states at the Fermi level are averaged over about 0.1 eV.", "A label such as La1 counts that element's sites, in the structure's order.", "The formation energy is relative to double hcp La, fcc Ag and diamond Si."], "structure": {"cell": {"a": 4.323, "b": 4.347, "c": 25.728}, "sites": [["La", "2a", 0, 0, 0], ["La", "4j", 0.5, 0, 0.3507], ["Ag", "4i", 0, 0, 0.2501], ["Ag", "4j", 0.5, 0, 0.0948], ["Si", "4i", 0, 0, 0.4537], ["Si", "4j", 0.5, 0, 0.1916]], "relaxed_in": "r²SCAN", "before_relaxation": {"source": "a calculated one, made by putting other elements into a structure from the Materials Project or the Crystallography Open Database and relaxing it with the learned potential PET-OMat", "space_group": "Immm", "cell": {"a": 4.302, "b": 4.362, "c": 25.849}, "sites": [["La", "2a", 0, 0, 0], ["La", "4j", 0.5, 0, 0.3516], ["Ag", "4i", 0, 0, 0.2502], ["Ag", "4j", 0.5, 0, 0.095], ["Si", "4i", 0, 0, 0.4539], ["Si", "4j", 0.5, 0, 0.1916]]}}, "values": {"formation_energy_eV_per_atom": -0.547, "energy_above_hull_meV_per_atom": 29, "cohesive_energy_eV_per_atom": 4.36, "band_gap_eV": 0.0, "states_at_fermi_level_per_eV_per_atom": 0.42, "unenhanced_sommerfeld_coefficient_mJ_per_K2_per_mol_of_atoms": 0.99, "density_g_per_cm3": 6.6, "volume_Å3_per_atom": 21.98, "magnetic_order": "none", "dimensions_of_bonding": 3, "is_polar": false, "nearest_neighbours_Å": {"Si–Si": 2.38, "Ag–Si": 2.49, "La–Si": 3.25, "La–Ag": 3.26}, "neighbours": {"La1": "4 Ag at 3.26 Å and 8 Si at 3.29 Å", "La2": "6 Si (4 at 3.25 and 2 at 3.42 Å) and 8 Ag (6 at 3.37 and 2 at 3.38 Å) [1 more Si at 4.09 Å]", "Ag1": "4 Si (2 at 2.63 and 2 at 2.64 Å), 4 Ag at 3.07 Å and 4 La (2 at 3.37 and 2 at 3.38 Å)", "Ag2": "3 Si (1 at 2.49 and 2 at 2.51 Å) and 6 La (2 at 3.26 and 4 at 3.37 Å)", "Si1": "1 Si at 2.38 Å, 2 Ag at 2.51 Å and 6 La (4 at 3.29 and 2 at 3.42 Å)", "Si2": "5 Ag (1 at 2.49, 2 at 2.63 and 2 at 2.64 Å) and 4 La at 3.25 Å"}, "lowest_mixture_of_other_formulas": [{"formula": "La2AgSi3", "space_group": "Fmmm", "share_of_atoms": 0.727, "formation_energy_eV_per_atom": -0.743, "structure_is_from": "OQMD"}, {"formula": "La14Ag51", "space_group": "P-6", "share_of_atoms": 0.141, "formation_energy_eV_per_atom": -0.253, "structure_is_from": "the Materials Project"}, {"formula": "Ag", "share_of_atoms": 0.132}], "energy_above_that_mixture_meV_per_atom": 29}, "notes_on_the_results": {"notes": ["Another structure of this formula, one built by analogy with a form of La₃Ag₄Sn₄, in space group Immm too but with its atoms arranged differently, lies 13 meV per atom above the crystal.", "No lower state came from starting with parallel or opposed spins."]}, "run_times": {"relaxation_and_ground_state": ["The learned potential PET-MAD, first guess at the structure, which DFT may not use (11 atoms): 9 s on 4 vCPUs (Intel Xeon).", "r²SCAN single point, 8 runs (11 atoms): from 10 s (128 k-points, light settings) to 24 s (400 k-points) on 4 vCPUs (AMD EPYC), summing to 2.3 min.", "r²SCAN single point, 4 runs (22 atoms, spin-polarised, light settings): from 15 s (64 k-points) to 22 s (100 k-points) on 16 vCPUs (AMD EPYC), summing to 79 s.", "r²SCAN relaxation, 2 runs (11 atoms): 9 s (144 k-points, 5 steps) and 18 s (400 k-points, 4 steps) on 16 vCPUs (AMD EPYC).", "r²SCAN single point with band energies (11 atoms, 200 k-points, bands at 171 k-points): 12 s on 16 vCPUs (AMD EPYC).", "Together these used 41 vCPU-minutes."]}}